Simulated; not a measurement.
{"formula": "Sr2Rh4Sb3As", "space_group": "P-4m2", "property": "magnetic ground state among collinear orders", "method": {"name": "r²SCAN", "program": "dft", "known_error": "On metals with no moment on V to Ni or in an f shell in our tests, it told rightly whether a magnet has a net moment or is an antiferromagnet in 4 of 7, gave moments to 7 of 18 that have no magnetic order, and made weak magnets' moments several times too large. Its competing phases and elements may have used any of our builds. Put on one zero, their energies agreed within 0.13 meV per atom in nine of ten, but about one magnetic run in fifty ended in another state."}, "notes": ["The moments are spins alone, and a site's is that within a sphere whose radius is about 0.4 of its atom's shortest bond.", "A label such as Rh1 counts that element's sites, in the structure's order.", "The values leave out spin–orbit coupling."], "caution": "Some of these results are doubtful; see the notes after them.", "structure": {"cell": {"a": 4.537, "c": 10.393}, "sites": [["Sr", "2g", 0, 0.5, 0.2577], ["Rh", "1a", 0, 0, 0], ["Rh", "1b", 0.5, 0.5, 0], ["Rh", "2g", 0, 0.5, 0.6147], ["Sb", "1c", 0.5, 0.5, 0.5], ["Sb", "2g", 0, 0.5, 0.8688], ["As", "1d", 0, 0, 0.5]], "relaxed_in": "r²SCAN", "starting_structure": "a calculated one from the Alexandria database"}, "values": {"magnetic_order": "antiferromagnetic", "kind_of_order_is_decided_in_this_method": false, "net_moment_μB_per_formula_unit": 0.0, "site_moments_μB": {"Rh1": [0.3, -0.3], "Rh2": [0.3, -0.3]}, "list_of_orders": [{"order": "the ground state's order (spins opposed in all of the Rh1–Rh1 pairs at 10.35 Å)", "energy_meV_per_magnetic_atom": -1.7}, {"order": "parallel spins", "energy_meV_per_magnetic_atom": 0}, {"order": "no moments", "energy_meV_per_magnetic_atom": 4.7}]}, "ground_state": {"method": "r²SCAN", "program": "dft", "energy_above_hull_meV_per_atom": 23}, "notes_on_the_results": {"notes": ["By their coarse meshes of k-points, the list's energies can be several meV off.", "The magnetic order is undecided, since the lowest states are too close to rank with confidence. One of them has a net moment of 0.7 μB per formula unit, and the values are for another. Spins are parallel out to 10.14 Å, and opposed in all of the Rh1–Rh1 pairs at 10.39 Å and in all of the Rh2–Rh2 pairs at 10.39 Å. The spins form alternating (001) layers, 10.4 Å apart. DFT often gives a metal weak moments that the real one lacks, so this one's may not be real.", "This is the lowest state found from 11 collinear starts. The list's distances and energies, per magnetic atom, are from rougher runs with fewer k-points, on the structure relaxed from parallel spins. With the two compared states relaxed and with the full k-points, this state lies 0.6 meV per magnetic atom below parallel spins. The atoms that count as magnetic here are half of the Rh."]}}